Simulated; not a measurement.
{"material": "amorphous Zr₀.₈Ca₀.₂O₁.₈ on GaN", "family": "amorphous insulators on GaN and silicon carbide", "design": {"channel": "GaN", "host": "Zr", "guest": "Ca", "share": 0.2, "nitrogen": 0}, "what": "one periodic stack of amorphous Zr₀.₈Ca₀.₂O₁.₈ and GaN(0001), with two interfaces", "formula": "Ca8Ga120Zr32H18N120O81", "method": "Quenched from the melt with the learned potential PET-MAD, and partly relaxed in r²SCAN with the channel's inner planes held. The barriers use this stack's line-up, HSE06 edges for the channel, and dielectric-dependent PBE0 edges for the vibrating glass. The channel is two mirrored halves, whose backs are capped with hydrogen and face each other across a gap.", "check_against_measurements": {"summary": "Barriers for holes were compared with 18 photoemission values from three groups, mostly of simple oxides on GaN. A change of insulator within one group's values was 0.63 eV off, against 1.03 eV for predicting no change, but among the metal oxides alone it was hardly better than predicting no change. Barriers for electrons failed the same check (1.6 eV off, no better than no change), and oxynitrides, the interface's own dipole and the other properties are unchecked.", "properties": {"barrier for holes": {"bar": "missed, with an error in a change of 0.63 eV, where 0.5 was allowed and predicting no change gives 1.03", "least_change_taken_as_resolved": "0.65 eV"}}, "failed": {"barrier for electrons": "an error in a change of 1.63 eV, against a bar of 0.50 and 1.60 for predicting no change"}}, "known_limit": "Against 12 measured cases on GaN and SiC, ten of this method's conduction edges were within about 0.8 eV, as often high as low. MgO's was about 3 eV too low, and that of an oxide of Al and Ti 1.5 eV too high. So a change in the barrier for electrons between insulators was no better than predicting none.", "caveats": ["By our own rule, a cell is partly crystallised if its cations' strongest Bragg peak is over half a perfect crystal's. Glassy ones have 0.15 to 0.4 of it, and some lie between.", "The hybrid's gaps of these glasses can miss those of real films by about 2 eV either way. Silica's is 9.9 eV against a measured 8.9 (Afanas'ev and Stesmans, 2000), and MgO's barriers on GaN are 2.3 eV for holes and 0.1 for electrons, against a measured 1.2 and 2.8 (Supardan and colleagues, 2019)."], "against_photoemission": "This very pair wasn't compared. In the check's ZrO₂ on GaN, the insulator's conduction edge over the channel's valence edge is 0.32 eV below one group's measured value, and the barrier for holes is 0.75 eV above one group's measured value. This design may miss by another amount.", "quench_ps": 13.8, "partly_crystallised": false, "strongest_bragg_peak_of_the_cations": 0.478, "barriers_ev": {"electrons": 1.837, "holes": 0.826}, "r2scan_gap_at_one_k_point_ev": 2.149, "largest_force_left_ev_angstrom": 0.095, "structure_from_learned_potential": {"lattice_angstrom": [[9.567, 5.524, 0.0], [-9.567, 5.524, 0.0], [0.0, 0.0, 47.541]], "sites_fractional": [["Ga", 0.9954, 0.4967, 0.5833], ["Ga", 0.1603, 0.8337, 0.5929], ["Ga", 0.9989, 0.9969, 0.5879], ["Ga", 0.1633, 0.3269, 0.5905], ["Ga", 0.3354, 0.6672, 0.5835], ["Ga", 0.3323, 0.1615, 0.5913], ["Ga", 0.4996, 0.4966, 0.5915], ["Ga", 0.6659, 0.83, 0.5923], ["Ga", 0.4995, 0.9996, 0.5919], ["Ga", 0.6676, 0.3298, 0.591], ["Ga", 0.8315, 0.6658, 0.5904], ["Ga", 0.8265, 0.1598, 0.5907], ["N", 0.1655, 0.6662, 0.5778], ["N", 0.3291, 0.9944, 0.5775], ["N", 0.1675, 0.1652, 0.5761], ["N", 0.3307, 0.4963, 0.5775], ["N", 0.5005, 0.8329, 0.5763], ["N", 0.4994, 0.3304, 0.5775], ["N", 0.6628, 0.662, 0.5771], ["N", 0.8303, 0.9966, 0.5765], ["N", 0.6656, 0.1642, 0.5763], ["N", 0.8324, 0.5008, 0.5756], ["N", 0.9974, 0.8296, 0.5758], ["N", 0.9976, 0.3298, 0.5772], ["Ga", 0.1667, 0.6688, 0.5345], ["Ga", 0.3332, 0.9996, 0.5365], ["Ga", 0.1675, 0.1659, 0.5354], ["Ga", 0.3337, 0.4979, 0.5352], ["Ga", 0.5029, 0.8361, 0.5352], ["Ga", 0.4998, 0.3325, 0.5363], ["Ga", 0.6661, 0.6664, 0.5362], ["Ga", 0.8325, 0.9991, 0.5357], ["Ga", 0.6664, 0.1664, 0.5358], ["Ga", 0.8308, 0.5002, 0.5346], ["Ga", 0.9997, 0.8326, 0.5354], ["Ga", 0.9993, 0.3306, 0.535], ["N", 0.0, 0.5, 0.5221], ["N", 0.1667, 0.8333, 0.5221], ["N", 0.0, 0.0, 0.5221], ["N", 0.1667, 0.3333, 0.5221], ["N", 0.3333, 0.6667, 0.5221], ["N", 0.3333, 0.1667, 0.5221], ["N", 0.5, 0.5, 0.5221], ["N", 0.6667, 0.8333, 0.5221], ["N", 0.5, 0.0, 0.5221], ["N", 0.6667, 0.3333, 0.5221], ["N", 0.8333, 0.6667, 0.5221], ["N", 0.8333, 0.1667, 0.5221], ["Ga", 0.0, 0.5, 0.4809], ["Ga", 0.1667, 0.8333, 0.4809], ["Ga", 0.0, 0.0, 0.4809], ["Ga", 0.1667, 0.3333, 0.4809], ["Ga", 0.3333, 0.6667, 0.4809], ["Ga", 0.3333, 0.1667, 0.4809], ["Ga", 0.5, 0.5, 0.4809], ["Ga", 0.6667, 0.8333, 0.4809], ["Ga", 0.5, 0.0, 0.4809], ["Ga", 0.6667, 0.3333, 0.4809], ["Ga", 0.8333, 0.6667, 0.4809], ["Ga", 0.8333, 0.1667, 0.4809], ["N", 0.1667, 0.6667, 0.4674], ["N", 0.3333, 1.0, 0.4674], ["N", 0.1667, 0.1667, 0.4674], ["N", 0.3333, 0.5, 0.4674], ["N", 0.5, 0.8333, 0.4674], ["N", 0.5, 0.3333, 0.4674], ["N", 0.6667, 0.6667, 0.4674], ["N", 0.8333, 1.0, 0.4674], ["N", 0.6667, 0.1667, 0.4674], ["N", 0.8333, 0.5, 0.4674], ["N", 0.0, 0.8333, 0.4674], ["N", 1.0, 0.3333, 0.4674], ["Ga", 0.1667, 0.6667, 0.4263], ["Ga", 0.3333, 1.0, 0.4263], ["Ga", 0.1667, 0.1667, 0.4263], ["Ga", 0.3333, 0.5, 0.4263], ["Ga", 0.5, 0.8333, 0.4263], ["Ga", 0.5, 0.3333, 0.4263], ["Ga", 0.6667, 0.6667, 0.4263], ["Ga", 0.8333, 1.0, 0.4263], ["Ga", 0.6667, 0.1667, 0.4263], ["Ga", 0.8333, 0.5, 0.4263], ["Ga", 0.0, 0.8333, 0.4263], ["Ga", 1.0, 0.3333, 0.4263], ["N", 0.0, 0.5, 0.4128], ["N", 0.1667, 0.8333, 0.4128], ["N", 0.0, 0.0, 0.4128], ["N", 0.1667, 0.3333, 0.4128], ["N", 0.3333, 0.6667, 0.4128], ["N", 0.3333, 0.1667, 0.4128], ["N", 0.5, 0.5, 0.4128], ["N", 0.6667, 0.8333, 0.4128], ["N", 0.5, 0.0, 0.4128], ["N", 0.6667, 0.3333, 0.4128], ["N", 0.8333, 0.6667, 0.4128], ["N", 0.8333, 0.1667, 0.4128], ["Ga", 0.0, 0.5, 0.3717], ["Ga", 0.1667, 0.8333, 0.3717], ["Ga", 0.0, 0.0, 0.3717], ["Ga", 0.1667, 0.3333, 0.3717], ["Ga", 0.3333, 0.6667, 0.3717], ["Ga", 0.3333, 0.1667, 0.3717], ["Ga", 0.5, 0.5, 0.3717], ["Ga", 0.6667, 0.8333, 0.3717], ["Ga", 0.5, 0.0, 0.3717], ["Ga", 0.6667, 0.3333, 0.3717], ["Ga", 0.8333, 0.6667, 0.3717], ["Ga", 0.8333, 0.1667, 0.3717], ["N", 0.1667, 0.6667, 0.3582], ["N", 0.3333, 1.0, 0.3582], ["N", 0.1667, 0.1667, 0.3582], ["N", 0.3333, 0.5, 0.3582], ["N", 0.5, 0.8333, 0.3582], ["N", 0.5, 0.3333, 0.3582], ["N", 0.6667, 0.6667, 0.3582], ["N", 0.8333, 1.0, 0.3582], ["N", 0.6667, 0.1667, 0.3582], ["N", 0.8333, 0.5, 0.3582], ["N", 0.0, 0.8333, 0.3582], ["N", 1.0, 0.3333, 0.3582], ["H", 0.3333, 1.0, 0.3367], ["H", 0.1667, 0.1667, 0.3367], ["H", 0.3333, 0.5, 0.3367], ["H", 0.5, 0.8333, 0.3367], ["H", 0.6667, 0.6667, 0.3367], ["H", 0.6667, 0.1667, 0.3367], ["H", 0.8333, 0.5, 0.3367], ["H", 0.0, 0.8333, 0.3367], ["H", 1.0, 0.3333, 0.3367], ["Ga", 0.0016, 0.5001, 0.0017], ["Ga", 0.1719, 0.8333, 0.0003], ["Ga", 0.0041, 0.9967, 0.999], ["Ga", 0.1671, 0.3285, 0.0016], ["Ga", 0.3389, 0.669, 0.002], ["Ga", 0.3392, 0.1685, 0.9985], ["Ga", 0.5042, 0.5035, 0.0005], ["Ga", 0.67, 0.8349, 0.9995], ["Ga", 0.503, 0.9997, 0.0003], ["Ga", 0.668, 0.3349, 0.0005], ["Ga", 0.8375, 0.669, 0.9987], ["Ga", 0.8356, 0.1663, 0.0014], ["N", 0.1691, 0.6665, 0.0142], ["N", 0.3373, 0.0024, 0.0131], ["N", 0.1703, 0.1628, 0.0129], ["N", 0.335, 0.4976, 0.014], ["N", 0.5056, 0.8355, 0.0141], ["N", 0.5019, 0.335, 0.0134], ["N", 0.6713, 0.6695, 0.0132], ["N", 0.8382, 0.9997, 0.013], ["N", 0.6687, 0.1674, 0.0137], ["N", 0.8354, 0.5029, 0.0134], ["N", 0.0034, 0.8327, 0.0134], ["N", 0.0021, 0.3327, 0.0146], ["Ga", 0.1668, 0.667, 0.0549], ["Ga", 0.3339, 0.0007, 0.0543], ["Ga", 0.1673, 0.1654, 0.0543], ["Ga", 0.3337, 0.4995, 0.0549], ["Ga", 0.5013, 0.8341, 0.0549], ["Ga", 0.4999, 0.3332, 0.0544], ["Ga", 0.6677, 0.6673, 0.0543], ["Ga", 0.8342, 0.9996, 0.0543], ["Ga", 0.6668, 0.1667, 0.0547], ["Ga", 0.8335, 0.5009, 0.0545], ["Ga", 0.0002, 0.8332, 0.0543], ["Ga", 0.0003, 0.3333, 0.0552], ["N", 0.0, 0.5, 0.0681], ["N", 0.1667, 0.8333, 0.0681], ["N", 0.0, 0.0, 0.0681], ["N", 0.1667, 0.3333, 0.0681], ["N", 0.3333, 0.6667, 0.0681], ["N", 0.3333, 0.1667, 0.0681], ["N", 0.5, 0.5, 0.0681], ["N", 0.6667, 0.8333, 0.0681], ["N", 0.5, 0.0, 0.0681], ["N", 0.6667, 0.3333, 0.0681], ["N", 0.8333, 0.6667, 0.0681], ["N", 0.8333, 0.1667, 0.0681], ["Ga", 0.0, 0.5, 0.1093], ["Ga", 0.1667, 0.8333, 0.1093], ["Ga", 0.0, 0.0, 0.1093], ["Ga", 0.1667, 0.3333, 0.1093], ["Ga", 0.3333, 0.6667, 0.1093], ["Ga", 0.3333, 0.1667, 0.1093], ["Ga", 0.5, 0.5, 0.1093], ["Ga", 0.6667, 0.8333, 0.1093], ["Ga", 0.5, 0.0, 0.1093], ["Ga", 0.6667, 0.3333, 0.1093], ["Ga", 0.8333, 0.6667, 0.1093], ["Ga", 0.8333, 0.1667, 0.1093], ["N", 0.1667, 0.6667, 0.1227], ["N", 0.3333, 1.0, 0.1227], ["N", 0.1667, 0.1667, 0.1227], ["N", 0.3333, 0.5, 0.1227], ["N", 0.5, 0.8333, 0.1227], ["N", 0.5, 0.3333, 0.1227], ["N", 0.6667, 0.6667, 0.1227], ["N", 0.8333, 1.0, 0.1227], ["N", 0.6667, 0.1667, 0.1227], ["N", 0.8333, 0.5, 0.1227], ["N", 0.0, 0.8333, 0.1227], ["N", 1.0, 0.3333, 0.1227], ["Ga", 0.1667, 0.6667, 0.1639], ["Ga", 0.3333, 1.0, 0.1639], ["Ga", 0.1667, 0.1667, 0.1639], ["Ga", 0.3333, 0.5, 0.1639], ["Ga", 0.5, 0.8333, 0.1639], ["Ga", 0.5, 0.3333, 0.1639], ["Ga", 0.6667, 0.6667, 0.1639], ["Ga", 0.8333, 1.0, 0.1639], ["Ga", 0.6667, 0.1667, 0.1639], ["Ga", 0.8333, 0.5, 0.1639], ["Ga", 0.0, 0.8333, 0.1639], ["Ga", 1.0, 0.3333, 0.1639], ["N", 0.0, 0.5, 0.1774], ["N", 0.1667, 0.8333, 0.1774], ["N", 0.0, 0.0, 0.1774], ["N", 0.1667, 0.3333, 0.1774], ["N", 0.3333, 0.6667, 0.1774], ["N", 0.3333, 0.1667, 0.1774], ["N", 0.5, 0.5, 0.1774], ["N", 0.6667, 0.8333, 0.1774], ["N", 0.5, 0.0, 0.1774], ["N", 0.6667, 0.3333, 0.1774], ["N", 0.8333, 0.6667, 0.1774], ["N", 0.8333, 0.1667, 0.1774], ["Ga", 0.0, 0.5, 0.2185], ["Ga", 0.1667, 0.8333, 0.2185], ["Ga", 0.0, 0.0, 0.2185], ["Ga", 0.1667, 0.3333, 0.2185], ["Ga", 0.3333, 0.6667, 0.2185], ["Ga", 0.3333, 0.1667, 0.2185], ["Ga", 0.5, 0.5, 0.2185], ["Ga", 0.6667, 0.8333, 0.2185], ["Ga", 0.5, 0.0, 0.2185], ["Ga", 0.6667, 0.3333, 0.2185], ["Ga", 0.8333, 0.6667, 0.2185], ["Ga", 0.8333, 0.1667, 0.2185], ["N", 0.1667, 0.6667, 0.232], ["N", 0.3333, 1.0, 0.232], ["N", 0.1667, 0.1667, 0.232], ["N", 0.3333, 0.5, 0.232], ["N", 0.5, 0.8333, 0.232], ["N", 0.5, 0.3333, 0.232], ["N", 0.6667, 0.6667, 0.232], ["N", 0.8333, 1.0, 0.232], ["N", 0.6667, 0.1667, 0.232], ["N", 0.8333, 0.5, 0.232], ["N", 0.0, 0.8333, 0.232], ["N", 1.0, 0.3333, 0.232], ["H", 0.3333, 1.0, 0.2534], ["H", 0.1667, 0.1667, 0.2534], ["H", 0.3333, 0.5, 0.2534], ["H", 0.5, 0.8333, 0.2534], ["H", 0.6667, 0.6667, 0.2534], ["H", 0.6667, 0.1667, 0.2534], ["H", 0.8333, 0.5, 0.2534], ["H", 0.0, 0.8333, 0.2534], ["H", 1.0, 0.3333, 0.2534], ["O", 0.157, 0.3149, 0.9624], ["Zr", 0.79, 0.1746, 0.8799], ["O", 0.9109, 0.5208, 0.7446], ["O", 0.7622, 0.9232, 0.7571], ["O", 0.1346, 0.9362, 0.6802], ["O", 0.3285, 0.9065, 0.8081], ["O", 0.1144, 0.7541, 0.8485], ["O", 0.6711, 0.8369, 0.9602], ["O", 0.0101, 0.9935, 0.9591], ["O", 0.6452, 0.224, 0.8586], ["O", 0.2192, 0.9105, 0.7602], ["O", 0.1676, 0.5781, 0.9089], ["Zr", 0.2406, 0.1213, 0.8789], ["Zr", 0.0371, 0.8339, 0.9352], ["Zr", 0.6038, 0.9298, 0.9298], ["O", 0.6825, 0.3402, 0.962], ["O", 0.2203, 0.993, 0.9134], ["O", 0.8402, 0.1683, 0.9622], ["Ca", 0.7589, 0.2585, 0.6612], ["Zr", 0.1003, 0.2256, 0.8241], ["O", 0.5793, 0.4063, 0.7356], ["Zr", 0.809, 0.8475, 0.7152], ["O", 0.2399, 0.2922, 0.8591], ["Zr", 0.7813, 0.5528, 0.7231], ["O", 0.9794, 0.2576, 0.8597], ["O", 0.8081, 0.042, 0.9113], ["Zr", 0.5059, 0.0211, 0.8388], ["Zr", 0.1638, 0.9706, 0.7213], ["Ca", 0.5401, 0.6631, 0.6617], ["O", 0.8964, 0.1931, 0.6857], ["Zr", 0.9833, 0.1374, 0.6525], ["O", 0.799, 0.8196, 0.8493], ["Zr", 0.03, 0.2099, 0.7168], ["O", 0.4452, 0.2357, 0.9029], ["O", 0.4507, 0.8144, 0.7524], ["O", 0.4023, 0.5476, 0.7526], ["O", 0.5538, 0.0993, 0.6832], ["O", 0.9728, 0.822, 0.8064], ["O", 0.8396, 0.1555, 0.6295], ["Zr", 0.1796, 0.4528, 0.7614], ["O", 0.1643, 0.6203, 0.7769], ["O", 0.6698, 0.0048, 0.8587], ["O", 0.5823, 0.7609, 0.9089], ["O", 0.156, 0.2286, 0.6811], ["Ca", 0.3293, 0.9377, 0.6594], ["O", 0.6108, 0.8072, 0.7061], ["O", 0.7054, 0.6743, 0.742], ["O", 0.5072, 0.0029, 0.629], ["O", 0.4774, 0.4798, 0.6308], ["O", 0.3427, 0.1593, 0.7216], ["Zr", 0.4265, 0.9663, 0.7683], ["Ca", 0.2299, 0.6633, 0.8204], ["O", 0.6003, 0.4968, 0.9114], ["Zr", 0.1046, 0.6864, 0.7431], ["O", 0.1906, 0.1244, 0.8087], ["O", 0.9806, 0.289, 0.7502], ["Zr", 0.6859, 0.6857, 0.9329], ["Zr", 0.9303, 0.7524, 0.8677], ["O", 0.1698, 0.3987, 0.8027], ["O", 0.1299, 0.821, 0.6306], ["O", 0.4028, 0.821, 0.8535], ["Zr", 0.4024, 0.4005, 0.7213], ["Zr", 0.8297, 0.8771, 0.8096], ["O", 0.2609, 0.8255, 0.7131], ["Zr", 0.3243, 0.3069, 0.6527], ["O", 0.3278, 0.1627, 0.6303], ["Zr", 0.1724, 0.9431, 0.8204], ["O", 0.9987, 0.4774, 0.9625], ["Zr", 0.6595, 0.3867, 0.8823], ["Ca", 0.6265, 0.9559, 0.6604], ["O", 0.9986, 0.3169, 0.9169], ["Zr", 0.9894, 0.1399, 0.9355], ["Zr", 0.4124, 0.3637, 0.9328], ["O", 0.0051, 0.0248, 0.7267], ["O", 0.3103, 0.4522, 0.9164], ["Zr", 0.5484, 0.2209, 0.7124], ["O", 0.5216, 0.5159, 0.9614], ["O", 0.7907, 0.6804, 0.6866], ["O", 0.6178, 0.7472, 0.8035], ["O", 0.8335, 0.6702, 0.6288], ["O", 0.0002, 0.9926, 0.6269], ["O", 0.4017, 0.8866, 0.9104], ["O", 0.6505, 0.818, 0.6296], ["Zr", 0.3743, 0.7152, 0.7086], ["O", 0.0528, 0.7338, 0.9005], ["O", 0.1723, 0.8358, 0.9619], ["Zr", 0.4143, 0.0602, 0.9306], ["O", 0.2131, 0.3064, 0.7384], ["O", 0.7717, 0.5562, 0.8609], ["O", 0.9065, 0.0846, 0.8088], ["O", 0.3694, 0.1883, 0.959], ["O", 0.1545, 0.3039, 0.6291], ["O", 0.1789, 0.5629, 0.7245], ["Zr", 0.2354, 0.7404, 0.8831], ["Zr", 0.1876, 0.5053, 0.9447], ["O", 0.4039, 0.7703, 0.6694], ["O", 0.3371, 0.6605, 0.964], ["O", 0.5755, 0.1279, 0.7467], ["O", 0.2237, 0.5608, 0.8604], ["O", 0.8487, 0.6948, 0.9596], ["O", 0.1433, 0.1841, 0.9088], ["O", 0.8573, 0.7865, 0.9077], ["O", 0.7109, 0.3561, 0.6274], ["O", 0.4693, 0.3465, 0.6826], ["O", 0.8809, 0.946, 0.6747], ["Ca", 0.5822, 0.7707, 0.861], ["O", 0.3834, 0.5307, 0.6946], ["Zr", 0.1562, 0.3925, 0.8841], ["Zr", 0.8218, 0.3227, 0.9408], ["Zr", 0.9683, 0.832, 0.6535], ["O", 0.502, 0.992, 0.9615], ["O", 0.6371, 0.1338, 0.9174], ["O", 0.349, 0.0637, 0.8515], ["Zr", 0.5822, 0.7357, 0.7625], ["Ca", 0.7804, 0.1296, 0.7727], ["O", 0.5849, 0.0459, 0.7997], ["Ca", 0.6778, 0.4881, 0.6553], ["O", 0.9782, 0.7715, 0.7273], ["O", 0.8156, 0.3836, 0.9003], ["O", 0.7344, 0.3927, 0.6945], ["O", 0.0759, 0.9724, 0.8583]]}, "structure_after_r2scan": {"lattice_angstrom": [[9.567, 5.524, 0.0], [-9.567, 5.524, 0.0], [0.0, 0.0, 47.541]], "sites_fractional": [["Ga", 0.9949, 0.4985, 0.584], ["Ga", 0.1598, 0.8352, 0.5928], ["Ga", 0.9989, 0.9994, 0.5883], ["Ga", 0.1629, 0.3292, 0.591], ["Ga", 0.3361, 0.669, 0.584], ["Ga", 0.3324, 0.1662, 0.5916], ["Ga", 0.5015, 0.5003, 0.5917], ["Ga", 0.6662, 0.8325, 0.5915], ["Ga", 0.4946, 0.9995, 0.5906], ["Ga", 0.6696, 0.3321, 0.5915], ["Ga", 0.8315, 0.6682, 0.5901], ["Ga", 0.8272, 0.1617, 0.5916], ["N", 0.1657, 0.6676, 0.5778], ["N", 0.3258, 0.998, 0.577], ["N", 0.1668, 0.1679, 0.5763], ["N", 0.3309, 0.4978, 0.5776], ["N", 0.5001, 0.8344, 0.5757], ["N", 0.5017, 0.3336, 0.5778], ["N", 0.6633, 0.6647, 0.5767], ["N", 0.8316, 0.0001, 0.5764], ["N", 0.6654, 0.165, 0.5767], ["N", 0.8327, 0.5031, 0.5755], ["N", 0.9972, 0.8324, 0.5758], ["N", 0.997, 0.3315, 0.5774], ["Ga", 0.1667, 0.6689, 0.5349], ["Ga", 0.3322, 0.0003, 0.5364], ["Ga", 0.1673, 0.1662, 0.5357], ["Ga", 0.3336, 0.498, 0.5355], ["Ga", 0.5026, 0.8359, 0.535], ["Ga", 0.5002, 0.333, 0.5366], ["Ga", 0.6661, 0.6666, 0.5361], ["Ga", 0.8328, 0.9998, 0.5359], ["Ga", 0.6666, 0.1666, 0.5361], ["Ga", 0.8309, 0.5004, 0.5348], ["Ga", 0.9996, 0.8331, 0.5356], ["Ga", 0.9992, 0.3308, 0.5354], ["N", 0.0, 0.5, 0.5221], ["N", 0.1667, 0.8333, 0.5221], ["N", 0.0, 0.0, 0.5221], ["N", 0.1667, 0.3333, 0.5221], ["N", 0.3333, 0.6667, 0.5221], ["N", 0.3333, 0.1667, 0.5221], ["N", 0.5, 0.5, 0.5221], ["N", 0.6667, 0.8333, 0.5221], ["N", 0.5, 0.0, 0.5221], ["N", 0.6667, 0.3333, 0.5221], ["N", 0.8333, 0.6667, 0.5221], ["N", 0.8333, 0.1667, 0.5221], ["Ga", 0.0, 0.5, 0.4809], ["Ga", 0.1667, 0.8333, 0.4809], ["Ga", 0.0, 0.0, 0.4809], ["Ga", 0.1667, 0.3333, 0.4809], ["Ga", 0.3333, 0.6667, 0.4809], ["Ga", 0.3333, 0.1667, 0.4809], ["Ga", 0.5, 0.5, 0.4809], ["Ga", 0.6667, 0.8333, 0.4809], ["Ga", 0.5, 0.0, 0.4809], ["Ga", 0.6667, 0.3333, 0.4809], ["Ga", 0.8333, 0.6667, 0.4809], ["Ga", 0.8333, 0.1667, 0.4809], ["N", 0.1667, 0.6667, 0.4674], ["N", 0.3333, 1.0, 0.4674], ["N", 0.1667, 0.1667, 0.4674], ["N", 0.3333, 0.5, 0.4674], ["N", 0.5, 0.8333, 0.4674], ["N", 0.5, 0.3333, 0.4674], ["N", 0.6667, 0.6667, 0.4674], ["N", 0.8333, 1.0, 0.4674], ["N", 0.6667, 0.1667, 0.4674], ["N", 0.8333, 0.5, 0.4674], ["N", 0.0, 0.8333, 0.4674], ["N", 1.0, 0.3333, 0.4674], ["Ga", 0.1667, 0.6667, 0.4263], ["Ga", 0.3333, 1.0, 0.4263], ["Ga", 0.1667, 0.1667, 0.4263], ["Ga", 0.3333, 0.5, 0.4263], ["Ga", 0.5, 0.8333, 0.4263], ["Ga", 0.5, 0.3333, 0.4263], ["Ga", 0.6667, 0.6667, 0.4263], ["Ga", 0.8333, 1.0, 0.4263], ["Ga", 0.6667, 0.1667, 0.4263], ["Ga", 0.8333, 0.5, 0.4263], ["Ga", 0.0, 0.8333, 0.4263], ["Ga", 1.0, 0.3333, 0.4263], ["N", 0.0, 0.5, 0.4128], ["N", 0.1667, 0.8333, 0.4128], ["N", 0.0, 0.0, 0.4128], ["N", 0.1667, 0.3333, 0.4128], ["N", 0.3333, 0.6667, 0.4128], ["N", 0.3333, 0.1667, 0.4128], ["N", 0.5, 0.5, 0.4128], ["N", 0.6667, 0.8333, 0.4128], ["N", 0.5, 0.0, 0.4128], ["N", 0.6667, 0.3333, 0.4128], ["N", 0.8333, 0.6667, 0.4128], ["N", 0.8333, 0.1667, 0.4128], ["Ga", 0.0, 0.5, 0.3717], ["Ga", 0.1667, 0.8333, 0.3717], ["Ga", 0.0, 0.0, 0.3717], ["Ga", 0.1667, 0.3333, 0.3717], ["Ga", 0.3333, 0.6667, 0.3717], ["Ga", 0.3333, 0.1667, 0.3717], ["Ga", 0.5, 0.5, 0.3717], ["Ga", 0.6667, 0.8333, 0.3717], ["Ga", 0.5, 0.0, 0.3717], ["Ga", 0.6667, 0.3333, 0.3717], ["Ga", 0.8333, 0.6667, 0.3717], ["Ga", 0.8333, 0.1667, 0.3717], ["N", 0.1667, 0.6667, 0.3582], ["N", 0.3333, 1.0, 0.3582], ["N", 0.1667, 0.1667, 0.3582], ["N", 0.3333, 0.5, 0.3582], ["N", 0.5, 0.8333, 0.3582], ["N", 0.5, 0.3333, 0.3582], ["N", 0.6667, 0.6667, 0.3582], ["N", 0.8333, 1.0, 0.3582], ["N", 0.6667, 0.1667, 0.3582], ["N", 0.8333, 0.5, 0.3582], ["N", 0.0, 0.8333, 0.3582], ["N", 1.0, 0.3333, 0.3582], ["H", 0.3333, 1.0, 0.3367], ["H", 0.1667, 0.1667, 0.3367], ["H", 0.3333, 0.5, 0.3367], ["H", 0.5, 0.8333, 0.3367], ["H", 0.6667, 0.6667, 0.3367], ["H", 0.6667, 0.1667, 0.3367], ["H", 0.8333, 0.5, 0.3367], ["H", 0.0, 0.8333, 0.3367], ["H", 1.0, 0.3333, 0.3367], ["Ga", 0.0005, 0.4999, 0.0017], ["Ga", 0.1699, 0.833, 0.0], ["Ga", 0.0025, 0.997, 0.999], ["Ga", 0.168, 0.3302, 0.0013], ["Ga", 0.3382, 0.6697, 0.0019], ["Ga", 0.3376, 0.1675, 0.9984], ["Ga", 0.5016, 0.5019, 0.0001], ["Ga", 0.6686, 0.8345, 0.9997], ["Ga", 0.5018, 0.9997, 0.0003], ["Ga", 0.6673, 0.3349, 0.0006], ["Ga", 0.8356, 0.6685, 0.9987], ["Ga", 0.8352, 0.1665, 0.0014], ["N", 0.168, 0.6668, 0.0141], ["N", 0.3359, 0.0017, 0.0131], ["N", 0.1693, 0.1633, 0.0128], ["N", 0.3345, 0.4988, 0.0141], ["N", 0.5048, 0.836, 0.0142], ["N", 0.5007, 0.3344, 0.0133], ["N", 0.6692, 0.6681, 0.013], ["N", 0.837, 0.9996, 0.0131], ["N", 0.6683, 0.1674, 0.0137], ["N", 0.8348, 0.503, 0.0135], ["N", 0.0018, 0.8328, 0.0133], ["N", 0.0021, 0.3328, 0.0144], ["Ga", 0.1667, 0.667, 0.0548], ["Ga", 0.3336, 0.0006, 0.0542], ["Ga", 0.1671, 0.1656, 0.0542], ["Ga", 0.3337, 0.4997, 0.0548], ["Ga", 0.5012, 0.8342, 0.0549], ["Ga", 0.4997, 0.3333, 0.0543], ["Ga", 0.6673, 0.6669, 0.0542], ["Ga", 0.834, 0.9996, 0.0543], ["Ga", 0.6667, 0.1667, 0.0546], ["Ga", 0.8334, 0.501, 0.0545], ["Ga", 1.0, 0.8331, 0.0542], ["Ga", 0.0004, 0.3333, 0.0551], ["N", 0.0, 0.5, 0.0681], ["N", 0.1667, 0.8333, 0.0681], ["N", 0.0, 0.0, 0.0681], ["N", 0.1667, 0.3333, 0.0681], ["N", 0.3333, 0.6667, 0.0681], ["N", 0.3333, 0.1667, 0.0681], ["N", 0.5, 0.5, 0.0681], ["N", 0.6667, 0.8333, 0.0681], ["N", 0.5, 0.0, 0.0681], ["N", 0.6667, 0.3333, 0.0681], ["N", 0.8333, 0.6667, 0.0681], ["N", 0.8333, 0.1667, 0.0681], ["Ga", 0.0, 0.5, 0.1093], ["Ga", 0.1667, 0.8333, 0.1093], ["Ga", 0.0, 0.0, 0.1093], ["Ga", 0.1667, 0.3333, 0.1093], ["Ga", 0.3333, 0.6667, 0.1093], ["Ga", 0.3333, 0.1667, 0.1093], ["Ga", 0.5, 0.5, 0.1093], ["Ga", 0.6667, 0.8333, 0.1093], ["Ga", 0.5, 0.0, 0.1093], ["Ga", 0.6667, 0.3333, 0.1093], ["Ga", 0.8333, 0.6667, 0.1093], ["Ga", 0.8333, 0.1667, 0.1093], ["N", 0.1667, 0.6667, 0.1227], ["N", 0.3333, 1.0, 0.1227], ["N", 0.1667, 0.1667, 0.1227], ["N", 0.3333, 0.5, 0.1227], ["N", 0.5, 0.8333, 0.1227], ["N", 0.5, 0.3333, 0.1227], ["N", 0.6667, 0.6667, 0.1227], ["N", 0.8333, 1.0, 0.1227], ["N", 0.6667, 0.1667, 0.1227], ["N", 0.8333, 0.5, 0.1227], ["N", 0.0, 0.8333, 0.1227], ["N", 1.0, 0.3333, 0.1227], ["Ga", 0.1667, 0.6667, 0.1639], ["Ga", 0.3333, 1.0, 0.1639], ["Ga", 0.1667, 0.1667, 0.1639], ["Ga", 0.3333, 0.5, 0.1639], ["Ga", 0.5, 0.8333, 0.1639], ["Ga", 0.5, 0.3333, 0.1639], ["Ga", 0.6667, 0.6667, 0.1639], ["Ga", 0.8333, 1.0, 0.1639], ["Ga", 0.6667, 0.1667, 0.1639], ["Ga", 0.8333, 0.5, 0.1639], ["Ga", 0.0, 0.8333, 0.1639], ["Ga", 1.0, 0.3333, 0.1639], ["N", 0.0, 0.5, 0.1774], ["N", 0.1667, 0.8333, 0.1774], ["N", 0.0, 0.0, 0.1774], ["N", 0.1667, 0.3333, 0.1774], ["N", 0.3333, 0.6667, 0.1774], ["N", 0.3333, 0.1667, 0.1774], ["N", 0.5, 0.5, 0.1774], ["N", 0.6667, 0.8333, 0.1774], ["N", 0.5, 0.0, 0.1774], ["N", 0.6667, 0.3333, 0.1774], ["N", 0.8333, 0.6667, 0.1774], ["N", 0.8333, 0.1667, 0.1774], ["Ga", 0.0, 0.5, 0.2185], ["Ga", 0.1667, 0.8333, 0.2185], ["Ga", 0.0, 0.0, 0.2185], ["Ga", 0.1667, 0.3333, 0.2185], ["Ga", 0.3333, 0.6667, 0.2185], ["Ga", 0.3333, 0.1667, 0.2185], ["Ga", 0.5, 0.5, 0.2185], ["Ga", 0.6667, 0.8333, 0.2185], ["Ga", 0.5, 0.0, 0.2185], ["Ga", 0.6667, 0.3333, 0.2185], ["Ga", 0.8333, 0.6667, 0.2185], ["Ga", 0.8333, 0.1667, 0.2185], ["N", 0.1667, 0.6667, 0.232], ["N", 0.3333, 1.0, 0.232], ["N", 0.1667, 0.1667, 0.232], ["N", 0.3333, 0.5, 0.232], ["N", 0.5, 0.8333, 0.232], ["N", 0.5, 0.3333, 0.232], ["N", 0.6667, 0.6667, 0.232], ["N", 0.8333, 1.0, 0.232], ["N", 0.6667, 0.1667, 0.232], ["N", 0.8333, 0.5, 0.232], ["N", 0.0, 0.8333, 0.232], ["N", 1.0, 0.3333, 0.232], ["H", 0.3333, 1.0, 0.2534], ["H", 0.1667, 0.1667, 0.2534], ["H", 0.3333, 0.5, 0.2534], ["H", 0.5, 0.8333, 0.2534], ["H", 0.6667, 0.6667, 0.2534], ["H", 0.6667, 0.1667, 0.2534], ["H", 0.8333, 0.5, 0.2534], ["H", 0.0, 0.8333, 0.2534], ["H", 1.0, 0.3333, 0.2534], ["O", 0.166, 0.3226, 0.9621], ["Zr", 0.7799, 0.1743, 0.8795], ["O", 0.9156, 0.5322, 0.7455], ["O", 0.7661, 0.9515, 0.7507], ["O", 0.1344, 0.9437, 0.678], ["O", 0.3204, 0.9211, 0.8071], ["O", 0.1069, 0.7671, 0.8494], ["O", 0.6667, 0.8354, 0.9605], ["O", 0.0039, 0.9941, 0.9591], ["O", 0.6349, 0.2263, 0.8594], ["O", 0.2201, 0.91, 0.7569], ["O", 0.1637, 0.59, 0.9096], ["Zr", 0.2335, 0.1243, 0.8796], ["Zr", 0.0257, 0.8297, 0.9353], ["Zr", 0.6023, 0.9324, 0.9306], ["O", 0.6838, 0.3403, 0.9623], ["O", 0.2176, 0.9786, 0.9109], ["O", 0.8421, 0.1687, 0.9621], ["Ca", 0.7927, 0.2888, 0.6636], ["Zr", 0.0933, 0.2356, 0.8246], ["O", 0.5839, 0.4198, 0.7344], ["Zr", 0.8197, 0.8599, 0.7157], ["O", 0.2261, 0.2956, 0.8607], ["Zr", 0.789, 0.5674, 0.7235], ["O", 0.9713, 0.2692, 0.8599], ["O", 0.81, 0.0485, 0.9107], ["Zr", 0.4983, 0.0307, 0.838], ["Zr", 0.1721, 0.9755, 0.7189], ["Ca", 0.5675, 0.6839, 0.6632], ["O", 0.9126, 0.207, 0.6868], ["Zr", 0.9897, 0.1441, 0.6536], ["O", 0.7792, 0.8167, 0.8517], ["Zr", 0.0376, 0.215, 0.7187], ["O", 0.4362, 0.2329, 0.9036], ["O", 0.4488, 0.8293, 0.7505], ["O", 0.4112, 0.5678, 0.7483], ["O", 0.5775, 0.1236, 0.6813], ["O", 0.9625, 0.8311, 0.8086], ["O", 0.8408, 0.159, 0.6304], ["Zr", 0.1896, 0.4636, 0.7617], ["O", 0.1731, 0.6306, 0.7759], ["O", 0.6619, 0.0083, 0.8571], ["O", 0.5775, 0.763, 0.9096], ["O", 0.162, 0.233, 0.6819], ["Ca", 0.3145, 0.9179, 0.66], ["O", 0.605, 0.7932, 0.7089], ["O", 0.7248, 0.6946, 0.7442], ["O", 0.4764, 0.9878, 0.6272], ["O", 0.4868, 0.4954, 0.6308], ["O", 0.3501, 0.1636, 0.7209], ["Zr", 0.4283, 0.9809, 0.7674], ["Ca", 0.2189, 0.6765, 0.8204], ["O", 0.5829, 0.4931, 0.9112], ["Zr", 0.111, 0.6917, 0.7415], ["O", 0.1816, 0.1318, 0.8099], ["O", 0.9908, 0.2995, 0.7514], ["Zr", 0.6731, 0.6795, 0.9333], ["Zr", 0.9178, 0.7551, 0.8685], ["O", 0.1735, 0.4097, 0.8032], ["O", 0.1213, 0.8138, 0.6302], ["O", 0.3913, 0.8329, 0.8535], ["Zr", 0.4067, 0.4069, 0.7199], ["Zr", 0.8207, 0.8875, 0.8132], ["O", 0.2582, 0.8231, 0.7091], ["Zr", 0.3297, 0.3285, 0.6535], ["O", 0.3289, 0.1851, 0.6298], ["Zr", 0.1635, 0.9514, 0.8217], ["O", 0.9974, 0.4783, 0.9627], ["Zr", 0.6517, 0.3889, 0.8834], ["Ca", 0.6226, 0.9747, 0.6556], ["O", 0.0032, 0.3234, 0.9176], ["Zr", 0.989, 0.1426, 0.9354], ["Zr", 0.388, 0.354, 0.9326], ["O", 0.0183, 0.0303, 0.7268], ["O", 0.3049, 0.4618, 0.9149], ["Zr", 0.5577, 0.2339, 0.7108], ["O", 0.5071, 0.5088, 0.9611], ["O", 0.7863, 0.6864, 0.6857], ["O", 0.6214, 0.773, 0.8003], ["O", 0.8272, 0.6734, 0.6283], ["O", 0.9996, 0.9972, 0.6271], ["O", 0.4039, 0.8878, 0.9109], ["O", 0.6541, 0.8295, 0.6285], ["Zr", 0.3778, 0.7136, 0.7079], ["O", 0.033, 0.725, 0.901], ["O", 0.165, 0.8364, 0.9617], ["Zr", 0.4096, 0.0594, 0.9303], ["O", 0.2226, 0.3154, 0.7393], ["O", 0.7645, 0.5573, 0.8618], ["O", 0.9, 0.0951, 0.8093], ["O", 0.362, 0.1829, 0.9591], ["O", 0.1531, 0.3138, 0.6296], ["O", 0.1799, 0.5631, 0.7237], ["Zr", 0.2277, 0.7551, 0.8844], ["Zr", 0.1876, 0.5122, 0.9444], ["O", 0.4179, 0.7781, 0.6694], ["O", 0.3362, 0.6661, 0.9639], ["O", 0.581, 0.1396, 0.7456], ["O", 0.2162, 0.5761, 0.8604], ["O", 0.8412, 0.6909, 0.9596], ["O", 0.1627, 0.1898, 0.9138], ["O", 0.8476, 0.7884, 0.9087], ["O", 0.7249, 0.3605, 0.6274], ["O", 0.475, 0.3479, 0.6819], ["O", 0.8797, 0.9512, 0.675], ["Ca", 0.5626, 0.7732, 0.8626], ["O", 0.383, 0.5256, 0.6903], ["Zr", 0.1502, 0.4092, 0.8836], ["Zr", 0.8217, 0.3241, 0.9407], ["Zr", 0.9626, 0.8336, 0.6534], ["O", 0.4999, 0.9937, 0.9617], ["O", 0.6342, 0.1338, 0.9174], ["O", 0.3404, 0.0727, 0.8514], ["Zr", 0.5909, 0.7588, 0.7586], ["Ca", 0.7804, 0.1468, 0.7719], ["O", 0.5811, 0.0587, 0.7992], ["Ca", 0.6779, 0.4876, 0.6549], ["O", 0.9831, 0.7754, 0.7238], ["O", 0.8097, 0.3835, 0.9007], ["O", 0.7464, 0.4099, 0.6946], ["O", 0.0624, 0.9792, 0.86]]}, "definitions": "The barrier for holes is the channel's valence edge less the insulator's, and that for electrons is the insulator's conduction edge less the channel's. By our own rule, the glass's valence edge passes over one filled level for every 20 anions, which in oxides usually puts it 0.2 to 0.7 eV under the highest, and with nitrogen can put it further. Its conduction edge passes over up to as many empty levels that are spread over fewer than ten atoms.", "run_times": ["r²SCAN and HSE06 on the channel's crystal (4 atoms): 11 s on 16 vCPUs (Intel Xeon).", "melt, quench and vibrations of the glass with PET-MAD, 6 runs (98 atoms): 1,842 to 2,009 s each on 4 vCPUs (AMD EPYC).", "r²SCAN relaxation of the glass in the DFT code, 6 runs (98 atoms): 168 to 707 s each on 16 vCPUs (AMD EPYC, Intel Xeon).", "levels of the glass in the DFT code, once with HSE06 and twice with dielectric-dependent PBE0, 6 runs (98 atoms): 200 to 255 s each on 16 vCPUs (AMD EPYC).", "melt and quench of the insulator on the channel with PET-MAD, 10 runs (289 atoms): 650 to 1,430 s each on 16 vCPUs (AMD EPYC, Intel Xeon).", "r²SCAN relaxation of the stack in the DFT code, 10 runs (379 atoms): 449 to 1,597 s each on 16 vCPUs (AMD EPYC, Intel Xeon)."]}